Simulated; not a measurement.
{"formula": "Zn3TeO6", "space_group": "R-3", "property": "refractive index and optical absorption", "method": {"name": "r²SCAN by independent particles, moved to HSE06's gap, without excitons, local fields, phonons or spin–orbit coupling", "program": "dft", "known_error": "In our tests on 54 crystals with direct gaps over 1.2 eV, it missed the refractive index measured below the gap by 3% on average, while Abbe numbers were about a quarter too high, and absorption near the edge was often only half the measured."}, "notes": ["If p, d or f levels of Te form a band edge, spin–orbit coupling mixes them, which can brighten a weak or forbidden transition, though not one that parity forbids, and can shrink the spread between polarisations.", "The onsets share the error of HSE06's gap. In our tests on 31 oxides and halides of Zn, Cd, Ga, In, Ge, Sn or Sb, HSE06's gap was nearly always narrower than the measured one, by 0.55 eV on average.", "The remaining notes are on the crystal's structure and ground state.", "The gap of an oxide of Zn, Cd, In or tetravalent Sn in r²SCAN is often half the real one."], "caution": "The crystal's structure or ground state is in some doubt; see the notes after the results.", "structure": {"cell": {"a": 8.585, "c": 10.537}, "sites": [["Zn", "18f", 0.0383, 0.26, 0.2168], ["Te", "3a", 0, 0, 0], ["Te", "3b", 0, 0, 0.5], ["O", "18f", 0.0238, 0.1862, 0.8853], ["O", "18f", 0.0334, 0.2029, 0.4013]], "relaxed_in": "r²SCAN", "starting_structure": "a calculated one from the Alexandria database"}, "values": {"refractive_index_at_long_wavelengths": 1.93, "electronic_permittivity": 3.71, "refractive_index_at_589_nm": 1.96, "birefringence_at_long_wavelengths": 0.004, "birefringence_at_589_nm": 0.004, "abbe_number": 35, "onset_of_direct_absorption_at_1_per_μm_eV": 4.17, "onset_above_band_gap_eV": 0.84, "onset_of_direct_absorption_at_10_per_μm_eV": 4.86, "direct_absorption_at_589_nm_per_μm": 0, "efficiency_of_an_ideal_solar_cell_0.5_μm_thick_by_direct_absorption_percent": 0.1}, "ground_state": {"method": "r²SCAN", "program": "dft", "energy_above_hull_meV_per_atom": 30, "magnetic_order": "none"}, "notes_on_the_results": {"notes": ["Every transition is moved up by 1.25 eV, which makes the least direct gap 3.51 eV, as in HSE06. The band gap in HSE06 is 3.33 eV, and without phonons nothing is absorbed between the two.", "The transition across r²SCAN's least direct gap, at Γ, is forbidden or nearly so: its Kane energy 2|p|²/m is under 0.01 eV. The first transition at that point whose mean Kane energy is 1 eV or more lies 0.77 eV higher.", "Direct absorption that is under 1 per μm, but can still matter in a thick piece, begins at the least direct gap of 3.51 eV.", "Some polarisation reaches 1 per μm at 4.12 eV, and at 4.23 eV all of them do, a spread of 0.11 eV. By axis, it is first reached at 4.23 eV across c and 4.12 eV along c.", "Up to 11 eV, the mean ε₂, smoothed by 0.1 eV, has peaks of 2.3 at 6.2 eV and 4.4 at 9.8 eV.", "The remaining notes are on the crystal's structure and ground state.", "The crystal lies 30 meV per atom above another structure of this formula, one built by analogy with a form of Zn₂CoTeO₆, in space group C2/c.", "Another structure of this formula, a measured one (COD 2211529) in space group C2/c, lies 24 meV per atom below the crystal."]}, "run_times": {"this_property": ["HSE06 single point with band energies (20 atoms, 54 k-points, bands at 2 k-points): 36 s on 16 vCPUs (Intel Xeon).", "r²SCAN single point with independent-particle optics (20 atoms, 81 k-points, 141 bands, k·p interpolation between the k-points): 53 s on 4 vCPUs (Intel Xeon).", "r²SCAN single point with independent-particle optics (20 atoms, 81 k-points, 1 k-point for the optics, 28 empty bands): 18 s on 4 vCPUs (Intel Xeon).", "Together these used 14 vCPU-minutes."]}}